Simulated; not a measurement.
{"formula": "Rb2Na3ReO6", "space_group": "C2/m", "property": "point defect", "of": {"defect": "Rb vacancy"}, "method": {"name": "HSE06 supercell at one k-point, with the atoms held where r²SCAN left them after a search in PBEsol, and corrected for its size", "program": "VASP 6.6.1, with our DFT code for the band gap and the permittivities, and pydefect 0.10.1 for the correction", "known_error": "This sort of defect wasn't checked systematically, but donors' levels deeper than 0.1 eV were 0.3 eV from measured ones on average, and anion vacancies' 0.5 eV; it binds localised holes less deeply than our study in r²SCAN, by up to 2 eV in the widest gaps."}, "notes": ["Charges from +3 to −1 were calculated, in a supercell of 48 atoms whose images lie 9.6 Å apart. There, at one mean-value k-point, away from Γ, VASP relaxed 15 defect structures with PBEsol, and then, with r²SCAN, the best at each charge that the defect held. A relaxation stops, often at its first step in the second functional, once it is predicted to gain under 4 meV more in the first or 8 meV in the second, and that gain is counted. One that runs out of steps may have up to 50 meV left. The size correction (after Kumagai and Oba) uses a static permittivity of 10.0 to 17.6 by axis.", "The remaining notes are on the crystal's structure and ground state.", "The gap in r²SCAN is typically 20 to 30% too narrow, by our tests."], "caution": "Some of these results are doubtful; see the notes after them.", "structure": {"cell": {"a": 5.78, "b": 10.392, "c": 6.466, "beta": 115.15}, "sites": [["Rb", "4g", 0, 0.3251, 0], ["Na", "2a", 0, 0, 0], ["Na", "4h", 0, 0.1659, 0.5], ["Re", "2d", 0, 0.5, 0.5], ["O", "4i", 0.3033, 0, 0.6673], ["O", "8j", 0.2179, 0.371, 0.6952]], "relaxed_in": "r²SCAN", "starting_structure": "a calculated one from the Open Quantum Materials Database"}, "values": {"host_band_gap_eV": 3.54, "stable_charges": [3, 2, 1, -1], "transition_levels": [{"charges": "+3/+2", "above_valence_band_eV": 0.71, "below_conduction_band_eV": 2.84}, {"charges": "+2/+1", "above_valence_band_eV": 0.87, "below_conduction_band_eV": 2.67}, {"charges": "+1/-1", "above_valence_band_eV": 1.35, "below_conduction_band_eV": 2.19}]}, "ground_state": {"method": "r²SCAN", "program": "our DFT code", "energy_above_hull_meV_per_atom": 43, "magnetic_order": "none"}, "notes_on_the_results": {"notes": ["VASP then ran HSE06 on five of the defect's structures and on the perfect cell, with the atoms held. Those are the states that were stable in r²SCAN or might become so, and the hybrid hasn't tested any other charge. The valence-band top is the perfect cell's highest level, moved by r²SCAN's step from its k-point to the true top, and the gap of 3.5 eV is HSE06's by our DFT code. These values leave out spin–orbit coupling, which narrows the ground state's gap by 0.05 eV.", "As the Fermi level rises through the gap, the defect's charge goes from +3 to +2, then +1, then −1. (+3/+2) lies 0.71 eV above the valence-band top and 2.84 eV below the conduction-band bottom. (+2/+1) lies 0.87 eV above the valence-band top and 2.67 eV below the conduction-band bottom. (+1/−1) lies 1.35 eV above the valence-band top and 2.19 eV below the conduction-band bottom. It takes more than one electron at once (negative U), and there the charge 0 lies 0.11 eV higher.", "Counting from the valence-band top, the study from r²SCAN's energies, in the same gap, has (+3/+2) at 0.39 eV; (+2/+1) at 0.79 eV; (+1/0) unsettled at 0.79 eV; (0/−1) at 1.53 eV. That study's energy at a charge of 0 isn't plain r²SCAN's, whose self-interaction tends to spread a carrier. The trapped hole's energy is taken from its orbital, as calculated in the same structure without that carrier.", "At a charge of −1, its 6 nearest O (at first 2.67 to 2.82 Å away) move about 0.05 Å outwards. At a charge of +1, its 6 nearest O (at first 2.67 to 2.82 Å away) move by up to 0.1 Å outwards and 0.6 Å inwards, and two O have formed a bond of 1.51 Å. At a charge of +2, with one unpaired electron and 75% of the atoms' spin on one O, its 6 nearest O (at first 2.67 to 2.82 Å away) move by up to 0.3 Å outwards and 0.7 Å inwards, and two O have formed a bond of 1.50 Å. At a charge of +3, its 6 nearest O (at first 2.67 to 2.82 Å away) move by up to 0.1 Å outwards and 0.6 Å inwards, and 4 atoms have between them formed 2 O–O bonds of 1.50 Å.", "At a charge of 0, HSE06 leaves a force of 0.8 eV/Å, net of any in the perfect cell, on an atom of a localised state that misses being stable by 0.11 eV, so that state might gain up to some tenths of an eV by relaxing. With self-interaction taken out, the study in r²SCAN traps a hole 1.53 eV from the valence-band top, at a charge of 0. Methods can differ by half an eV or more on such a carrier, even on one structure.", "The charge +2 is stable by only 0.08 eV, which is within this method's error, so it may not be stable at all. In the study in r²SCAN, the last hole at a charge of +3 and +2 is bound hardly more deeply, if at all, than one that traps itself in the perfect crystal, which gains 1.04 eV with its self-interaction avoided. So it may belong or pass to the host, and those charges may not be stable. HSE06 often makes so wide a gap too narrow, by a few tenths of an eV or, in the widest, by over 2 eV, so levels may lie further from one edge or both than is given, and one just inside the true gap may be missed."]}, "run_times": {"this_property": ["Our DFT code, r²SCAN single point (12 atoms, 4×4×4 k-mesh): 11 s on 4 vCPUs (Intel Xeon).", "Our DFT code, HSE06 single point (12 atoms, 4×4×4 k-mesh): 22 s on 16 vCPUs (AMD EPYC).", "Our DFT code, r²SCAN single point with band energies (12 atoms, 5×5×5 k-mesh, bands at 4 k-points): 13 s on 4 vCPUs (Intel Xeon).", "Our DFT code, r²SCAN DFPT Γ-point phonons, permittivity and Born charges with their ground state (12 atoms, 100 k-points, further k-points of its own for the field's response): 41 s on 16 vCPUs (Intel Xeon).", "pydefect, finite-size charge corrections, 27 runs: 2 to 3 s each on 4 vCPUs, summing to 63 s.", "Its runs, timed or not, include those on the perfect crystal, and the semilocal search for the defect's structures."]}}